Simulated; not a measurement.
{"formula": "K4BeP2", "space_group": "R-3m", "property": "point defect", "of": {"defect": "Cu on Be's site"}, "method": {"name": "r²SCAN+rVV10 supercell at one k-point, searched from several starting structures in PBEsol, corrected for its size, and set against HSE06's band edges", "program": "VASP 6.6.1, with our DFT code for the band edges and the permittivity, and pydefect 0.10.1 for the correction", "known_error": "Twenty-nine levels of Ti to Cu, nearly all in tetrahedral semiconductors, were 0.2 eV from measured ones on average, but both in gaps of over 3.5 eV were 0.8 too high, and localised holes were up to 0.8 eV too deep; formation energies were 0.5 eV off for Schottky and Frenkel pairs, nearly all in halides, and a like calculation of neutral oxygen vacancies was 0.8 eV off."}, "notes": ["Charges from +1 to −3 were calculated, in a supercell of 56 atoms whose images lie 11.1 Å apart. There, at one mean-value k-point, away from Γ, VASP relaxed twelve defect structures with PBEsol, and then, with r²SCAN+rVV10, the best at each charge that the defect held. A relaxation stops, often at its first step in the second functional, once it is predicted to gain under 4 meV more in the first or 8 meV in the second, and that gain is counted. One that runs out of steps may have up to 50 meV left. The size correction (after Kumagai and Oba) uses a static permittivity of 6.4 to 10.0 by axis.", "Where Cu has a partly filled d or f shell, its levels are less sure, since r²SCAN misplaces such a shell.", "Only the nearest neighbours are listed, so longer bonds may be left out.", "The remaining notes are on the crystal's structure and ground state.", "The gap in r²SCAN+rVV10 is typically 20 to 30% too narrow, by our tests."], "caution": "Some of these results are doubtful; see the notes after them.", "values": {"host_band_gap_eV": 1.89, "stable_charges": [0, -1], "further_charges_may_be_stable": true, "transition_levels": [{"charges": "0/-1", "above_valence_band_eV": 1.52, "below_conduction_band_eV": 0.37, "kind": "hole localised at the defect"}], "formation_energy_with_fermi_level_at_valence_band_top_eV": {"+1": 0.33, "0": 0.18, "-1": 1.71}, "formation_energy_with_fermi_level_in_mid_gap_eV": 0.18, "growth_for_these_energies": {"favours_the_defect": "most", "chemical_potentials_from_elements_at_0_K_eV": {"Cu": -0.39, "Be": -0.92}, "in_equilibrium_with": ["solid K₅P₄ (structure by analogy)", "solid K₅CuP₂ (structure by analogy)", "solid K₂CuP from the Materials Project"]}, "unpaired_electrons": {"0": 1, "-1": 0}}, "structure": {"cell": {"a": 5.529, "c": 25.056}, "sites": [["K", "6c", 0, 0, 0.2085], ["K", "6c", 0, 0, 0.3761], ["Be", "3a", 0, 0, 0], ["P", "6c", 0, 0, 0.0791]], "relaxed_in": "r²SCAN+rVV10", "starting_structure": "a measured one from the Crystallography Open Database"}, "ground_state": {"method": "r²SCAN+rVV10", "program": "our DFT code", "energy_above_hull_meV_per_atom": 0, "magnetic_order": "none"}, "notes_on_the_results": {"notes": ["Aligned by the mean electrostatic potential, HSE06's valence-band top lies 0.25 eV below r²SCAN+rVV10's, and its conduction-band bottom 0.12 eV above r²SCAN+rVV10's, whose gap is 1.51 eV with the supercell's settings. Unless it is said below, a deep level stays put while those edges move, so its depth changes by that edge's shift.", "At the level (0/−1) the hole is localised on and around one Cu (one with 2 P neighbours). Its energy is taken from the orbital that it empties, in the distorted cell with that orbital filled, since r²SCAN would spread it out, and moves with the valence-band top from r²SCAN to HSE06. In our tests holes that spread this far over their neighbours came out 0.2 to 0.3 eV too deep in a cell of the usual size. It isn't known whether the defect can turn positive, since no starting structure put a second hole into the first one's distortion.", "At a charge of −1, it has 2 P at 2.17 Å, where Be had 2 P at 1.98 Å. At a charge of 0 the defect has the localised hole. 36% of its orbital is on one Cu, with 37% in all on two P nearby. The Cu's 2 bonds to P, of 2.17 Å, shorten by 0.03 Å. Farther out, six K at 4.43 to 5.26 Å move most, by 0.07 Å outwards.", "The following capture's numbers are only for information, and aren't settled, since the carrier is loosely trapped, and in GaN such a one's emission came out 0.8 eV too low. At a charge of 0 the defect can capture an electron from the conduction-band bottom, which frees 0.37 eV. The atoms then move, by 1.7 amu^½ Å in mass-weighted distance, and give 0.27 eV to phonons, so the emission peaks at 0.09 eV. Of that relaxation, 0.16 eV is the correction for the cell's size, mostly for the ions' polarisation beyond it. The motion and its forces are only those within the cell. By the forces that set off that motion, the phonons' mean energy is 29 meV, and so the Huang–Rhys factor is 9.4. That makes the band 0.21 eV wide at half its height in the cold, and 0.29 eV at 300 K. The two states' parabolas cross 0.01 eV up, which is the classical barrier to capture without light. Any error in HSE06's gap passes into these energies.", "Whether the perfect crystal traps a hole as deeply isn't known.", "With the Fermi level less than 0.18 eV below the conduction-band bottom its energy is below zero, so it would form until it had pushed the Fermi level back."]}, "run_times": {"this_property": ["Our DFT code, r²SCAN single point, 2 runs (7 atoms): 3 s (49 k-points) and 6 s (196 k-points) on 4 vCPUs (AMD EPYC).", "Our DFT code, r²SCAN single point with band energies, 2 runs (7 atoms, 49 k-points): 3 s (bands at 9 k-points) and 7 s (bands at 36 k-points) on 4 vCPUs (AMD EPYC).", "Our DFT code, HSE06 single point with band energies (7 atoms, 49 k-points, bands at 1 k-point): 20 s on 16 vCPUs (Intel Xeon).", "Our DFT code, r²SCAN single point with band energies (7 atoms, 108 k-points, bands at 4 k-points): 5 s on 4 vCPUs (Intel Xeon).", "Our DFT code, r²SCAN DFPT Γ-point phonons, permittivity and Born charges with their ground state (7 atoms, 108 k-points, further k-points of its own for the field's response): 24 s on 16 vCPUs (Intel Xeon).", "pydefect, finite-size charge corrections, 17 runs: 2 to 3 s each on 4 vCPUs (AMD EPYC), summing to 35 s.", "Its runs, timed or not, include those on the perfect crystal, and any on an element, but not those behind its hull of competing phases."]}}